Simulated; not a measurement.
{"formula": "V2Ru5Ir", "space_group": "Cm", "property": "Mössbauer parameters", "of": {"nucleus": "193Ir"}, "method": {"name": "r²SCAN", "program": "dft", "known_error": "These runs use's own PAW data, which differ from the ground state's."}, "notes": ["Spin–orbit coupling is left out, which can move the gradients at and beside Ir. In our tests it moved some heavy elements' by next to nothing, and Bi's in Bi₂Se₃ by over half."], "values": {"sites": {"Ir": {"isomer_shift_mm_per_s": 1.49, "quadrupole_splitting_mm_per_s": 0.54, "Vzz_1e21_V_per_m2": 3.43, "asymmetry": 0.3, "Vzz_axis": "at 79° to its shortest bond (to Ru)"}}}, "structure": {"cell": {"a": 8.565, "b": 5.431, "c": 6.294, "beta": 132.53}, "sites": [["V", "2a", 0, 0, 0], ["V", "2a", 0.4451, 0, 0.3632], ["Ru", "2a", 0.5156, 0, 0.0182], ["Ru", "4b", 0.1851, 0.2484, 0.8605], ["Ru", "4b", 0.2613, 0.2485, 0.5065], ["Ir", "2a", 0.9316, 0, 0.3491]], "relaxed_in": "r²SCAN", "starting_structure": "a calculated one from the Alexandria database"}, "ground_state": {"method": "r²SCAN", "program": "dft", "energy_above_hull_meV_per_atom": 17, "magnetic_order": "none"}, "notes_on_the_results": {"notes": ["The parameters are for atoms at rest. Velocities are for the γ ray of 73 keV. The splitting has the sign of eQVzz, for the ground level's tabulated quadrupole moment Q of +751 mb (Stone, IAEA, INDC(NDS)-0833, 2021).", "By Löwdin's projections in the DFT code, Ir's d orbitals hold 7.83 electrons, and dxy + dx²−y² − (dxz + dyz)/2 − dz² is +0.08, with z along the axis of Vzz. These counts move charge from anions to cations, so they compare only between sites with like neighbours, and to about 0.03 electron. A positive imbalance makes Vzz more positive, but uneven p orbitals, which aren't counted, often outweigh it.", "The isomer shift is against Ir metal, from the density at the nucleus by a straight line that is fitted to the measured shifts of 7 sites. So few sites make the known error itself unsure, and five of them are complex ions, which we calculated in salts of our own choice."]}, "run_times": {"this_property": ["r²SCAN single point with electric field gradients (8 atoms, 3,840 k-points): 49 s on 16 vCPUs (Intel Xeon).", "r²SCAN single point with electric field gradients on a coarser k-mesh as a check (8 atoms, 1,792 k-points): 5.4 min on 4 vCPUs (Intel Xeon).", "r²SCAN single point (8 atoms, 810 k-points): 22 s on 16 vCPUs (Intel Xeon).", "Together these used 41 vCPU-minutes."]}}